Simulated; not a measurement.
{"formula": "CuGa2O4", "space_group": "P4_122", "property": "magnetic ground state among collinear orders", "method": {"name": "r²SCAN+U (U = 3 eV on Cu)", "program": "dft", "known_error": "It can choose the wrong order, or give one to a crystal that really has none, and on three antiferromagnets of divalent Cu in our tests, r²SCAN with a U made the strongest coupling 1.3 to 1.9 times the measured one. Its competing phases and elements may have used any of our builds. Put on one zero, their energies agreed within 0.13 meV per atom in nine of ten, but about one magnetic run in fifty ended in another state."}, "notes": ["The moments are spins alone, and a site's is that within a sphere whose radius is about 0.4 of its atom's shortest bond.", "A label such as O1 counts that element's sites, in the structure's order.", "In our tests on ten oxides and oxychlorides of divalent Cu, the gap in r²SCAN with a U missed measured ones by 0.4 eV on average, and was from 1.0 too narrow to 0.4 too wide."], "caution": "Some of these results are doubtful; see the notes after them.", "structure": {"cell": {"a": 5.756, "c": 8.638}, "sites": [["Cu", "4a", 0, 0.241, 0], ["Ga", "4b", 0.5, 0.2417, 0], ["Ga", "4c", 0.2549, 0.2549, 0.375], ["O", "8d", 0.0148, 0.2573, 0.7396], ["O", "8d", 0.2573, 0.4837, 0.9901]], "relaxed_in": "r²SCAN+U (U = 3 eV on Cu)", "starting_structure": "a calculated one from the Open Quantum Materials Database"}, "values": {"magnetic_order": "antiferromagnetic", "kind_of_order_is_decided_in_this_method": true, "net_moment_μB_per_formula_unit": 0.0, "site_moments_μB": {"Cu": [0.72, -0.72], "O1": [0.06, -0.06], "O2": [0.05, -0.05]}, "list_of_orders": [{"order": "the ground state's order (spins opposed in all of the Cu–Cu pairs at 2.92 Å, none at 5.07 Å and all at 5.25 Å)", "energy_meV_per_magnetic_atom": -12.2}, {"order": "spins opposed in half of the Cu–Cu pairs at 2.92 Å, half at 5.07 Å and none at 5.25 Å", "energy_meV_per_magnetic_atom": -12.0}, {"order": "spins opposed in none of the Cu–Cu pairs at 2.92 Å, all at 5.07 Å and all at 5.25 Å", "energy_meV_per_magnetic_atom": -11.8}, {"order": "spins opposed in none of the Cu–Cu pairs at 2.92 Å, half at 5.07 Å and half at 5.25 Å", "energy_meV_per_magnetic_atom": -5.8}, {"order": "parallel spins", "energy_meV_per_magnetic_atom": 0}]}, "ground_state": {"method": "r²SCAN+U", "program": "dft", "energy_above_hull_meV_per_atom": 21}, "notes_on_the_results": {"notes": ["By their coarse meshes of k-points, the list's energies can be several meV off.", "Spins are opposed in all of the Cu–Cu pairs at 2.92 Å.", "This is the lowest state found from nine collinear starts. The list's distances and energies, per Cu, are from rougher runs with fewer k-points, on the structure relaxed from parallel spins. With the full k-points, and relaxed only where that promised a gain, this state lies 12.2 meV per Cu below parallel spins. Relaxing this order promised next to no gain, so its structure is the one to which the parallel start relaxed. The list leaves out further states, from +0.2 up.", "The electrons with a U may settle in several states, and this is the lowest that a search found in this cell."]}}